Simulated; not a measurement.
{"formula": "CaSc2Pd2", "space_group": "P4/mbm", "property": "plasma frequency and Fermi velocity", "method": {"name": "r²SCAN", "program": "The DFT code and BoltzTraP2 26.3.1", "known_error": "In our tests on 28 metals, its plasma frequencies missed the measured ones by 13% in the median and were mostly too high, most of all in the magnets Fe and FeSn, at 1.7 and 2.6 times the measured."}, "notes": ["BoltzTraP2 interpolated the bands from 660 irreducible k-points. The sums over the Fermi surface are at 300 K, without spin–orbit coupling. The plasma frequency is Drude's, unscreened. All electrons are taken to have one mean free path λ, which isn't calculated. Correlations that make electrons heavier are left out."], "values": {"plasma_frequency_eV": 3.27, "rms_fermi_velocity_1e5_m_per_s": 3.43, "resistivity_times_mean_free_path_1e-16_ohm_m2": 16.7, "lowest_plasma_frequency_eV": 3.21, "highest_plasma_frequency_eV": 3.3, "resistivity_times_mean_free_path_along_best_axis_1e-16_ohm_m2": 16.0, "resistivity_times_mean_free_path_along_worst_axis_1e-16_ohm_m2": 17.1}, "structure": {"cell": {"a": 7.868, "c": 3.422}, "sites": [["Ca", "2a", 0, 0, 0], ["Sc", "4h", 0.1459, 0.6459, 0.5], ["Pd", "4g", 0.3609, 0.8609, 0]], "relaxed_in": "r²SCAN", "starting_structure": "a calculated one from the Alexandria database"}, "ground_state": {"method": "r²SCAN", "program": "dft", "energy_above_hull_meV_per_atom": 100, "magnetic_order": "none"}, "notes_on_the_results": {"notes": ["The plasma frequency is 3.30 eV in the ab plane and 3.21 along c, with a root mean square of 3.27. On their own k-mesh, these sums have 0.74 states per eV and atom at the Fermi level.", "The resistivity times λ is 17.1 × 10⁻¹⁶ Ω m² in the ab plane and 16.0 along c, with a harmonic mean of 16.7."]}, "run_times": {"this_property": ["r²SCAN single point with band energies (10 atoms, 216 k-points, bands at 48 k-points): 15 s on 4 vCPUs (AMD EPYC).", "r²SCAN single point with band energies, 6 runs (10 atoms, 216 k-points): from 10 s (bands at 110 k-points) to 26 s (bands at 320 k-points) on 16 vCPUs (AMD EPYC), summing to 94 s.", "BoltzTraP2, band interpolation and Boltzmann transport, 4 runs (10 atoms): from 3 s (9 bands, 110 irreducible k-points) to 6 s (9 bands, 660 irreducible k-points) on 4 vCPUs (Intel Xeon), summing to 17 s.", "Together these used 27 vCPU-minutes."]}}